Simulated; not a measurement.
{"formula": "PaTaO5", "space_group": "C2/c", "property": "effective masses", "method": {"name": "r²SCAN without spin–orbit coupling or phonons, as the bare bands' conductivity masses, averaged over each edge's carriers at 300 K", "program": "The DFT code and BoltzTraP2 26.3.1", "known_error": "We have no test on f bands, whose masses depend strongly on the functional."}, "notes": ["A carrier's mass is the harmonic mean over directions.", "The distance to the next band is the least at one k-point, among the states within 0.1 eV of the edge.", "Values are capped at 50 mₑ. A heavier mass is only rough, and the interpolation's noise can make it far too light.", "In reality an actinide's 5f bands are much changed by spin–orbit coupling and by correlation, which are left out, so the figures for any edge that is made of them are only a rough guide.", "Coordinates of k are in the reciprocal axes of the conventional cell.", "The remaining notes are on the crystal's structure and ground state.", "Few compounds of Pa have been made, so a missing competing phase is likelier than usual.", "Where empty 5f levels set the gap, that in r²SCAN can be far narrower than a hybrid functional's, and we haven't tested it against measurement.", "With spin–orbit coupling a gap in r²SCAN is usually too narrow, so it needn't be nearer the real one than the gap without."], "caution": "Some of these results are doubtful; see the notes after them.", "structure": {"cell": {"a": 8.866, "b": 6.5, "c": 7.631, "beta": 115.43}, "sites": [["Pa", "4e", 0, 0.4582, 0.25], ["Ta", "4a", 0, 0, 0], ["O", "4e", 0, 0.0784, 0.25], ["O", "8f", 0.0107, 0.2995, 0.9675], ["O", "8f", 0.2467, 0.0234, 0.6268]], "relaxed_in": "r²SCAN", "starting_structure": "a calculated one from the Alexandria database"}, "values": {"electron_mass_mₑ": 1.1, "electron_masses_by_direction_mₑ": {"along c": 0.7, "along b": 0.78, "normal to the bc plane": "over 50"}, "electron_density_of_states_mass_mₑ": 3.6, "effective_density_of_conduction_states_at_300_K_per_cm3": 1.7e+20, "conduction_bottom_at": "Γ", "distance_to_the_next_conduction_band_eV": 0.26, "hole_mass_mₑ": 1.6, "hole_masses_by_direction_mₑ": {"normal to the bc plane": 0.63, "along c": 5.3, "along b": 23}, "hole_density_of_states_mass_mₑ": 6.1, "effective_density_of_valence_states_at_300_K_per_cm3": 3.8e+20, "valence_top_at": "near k = (0, 0.39, 0)", "distance_to_the_next_valence_band_eV": 0.24}, "ground_state": {"method": "r²SCAN", "program": "dft", "energy_above_hull_meV_per_atom": 0, "magnetic_order": "none"}, "notes_on_the_results": {"notes": ["Electrons, whose edge lies at Γ: 0.70 mₑ along c, 0.78 along b and 950 normal to the bc plane, with a harmonic mean of 1.10. Their density-of-states mass, with all bands and valleys, is 3.58 mₑ. At the edge's own wavevector, the next band lies 0.43 eV higher. Among the states within 0.1 eV of the edge, that vertical distance falls to about 0.26 eV.", "HSE06 puts the valence top at Γ, so the holes' masses may differ from these.", "With spin–orbit coupling the conduction bottom is at the zone-boundary point k = (1, 0, 0), so the electrons' masses may differ from these."]}, "run_times": {"this_property": ["r²SCAN single point with band energies, 5 runs (14 atoms, 63 k-points): from 6 s (bands at 82 k-points) to 17 s (bands at 320 k-points) on 16 vCPUs, summing to 66 s.", "r²SCAN single point with band energies (14 atoms, 63 k-points, bands at 2 k-points): 15 s on 4 vCPUs (Intel Xeon).", "BoltzTraP2, band interpolation and Boltzmann transport (14 atoms, 9 bands, 611 irreducible k-points): 8 s on 4 vCPUs (AMD EPYC).", "Together these used 19 vCPU-minutes."]}}